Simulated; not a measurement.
{"formula": "K3Eu(PO4)2", "space_group": "P2_1/m", "property": "electric field gradients and quadrupole couplings", "method": {"name": "r²SCAN", "program": "dft", "known_error": "In our tests on 74 crystals, none a known magnet or with a U, 83 quadrupole couplings lay typically 10% from the measured ones, but small ones can be far off, and in four salts with nearly degenerate d orbitals Fe's Mössbauer splittings were mostly 1.6 to 3 times too large."}, "notes": ["The gradients are for atoms at rest. Vzz is the tensor's principal value of largest size. A coupling is the size of eQVzz/h, for the isotope's tabulated quadrupole moment Q (Stone, IAEA, INDC(NDS)-0833, 2021). A site's number counts its element's sites in the structure's order.", "Spin–orbit coupling is left out, which can move the gradients at and beside Eu. In our tests it moved some heavy elements' by next to nothing, and Bi's in Bi₂Se₃ by over half.", "The gradients are those of the magnetic state, whose order, uneven filling of the orbitals or slight distortion can give a site a gradient or an asymmetry that the structure's symmetry forbids. Where it makes a site's atoms differ, the largest is given. An NQR line leaves out the hyperfine field of that order, which would split it.", "The remaining notes are on the crystal's structure and ground state.", "r²SCAN puts Eu's filled 4f levels too high, which narrows the gap of a compound of divalent Eu or closes it, and its volume can be 5% too small. It also binds trivalent Eu too weakly, by about 0.6 eV for each Eu atom beyond its usual error, in our test against measurement.", "Beside the open 4f shell of trivalent Ce, Eu or Yb, the gap in r²SCAN usually opens at the 4f levels, and was 4 to 8 times too narrow in our tests on five oxides.", "r²SCAN can choose the wrong magnetic order, or give one to a crystal that really has none."], "caution": "The crystal's structure or ground state is in some doubt; see the notes after the results.", "structure": {"cell": {"a": 7.391, "b": 5.668, "c": 9.479, "beta": 90.76}, "sites": [["K", "2e", 0.0071, 0.25, 0.1907], ["K", "2e", 0.3014, 0.25, 0.9177], ["K", "2e", 0.8632, 0.25, 0.5908], ["Eu", "2e", 0.5076, 0.25, 0.2896], ["P", "2e", 0.3095, 0.25, 0.5727], ["P", "2e", 0.7346, 0.25, 0.9115], ["O", "2e", 0.2154, 0.25, 0.4259], ["O", "2e", 0.5143, 0.25, 0.5455], ["O", "2e", 0.6754, 0.25, 0.0676], ["O", "2e", 0.9401, 0.25, 0.8993], ["O", "4f", 0.2553, 0.028, 0.6569], ["O", "4f", 0.3443, 0.5275, 0.162]], "relaxed_in": "r²SCAN", "starting_structure": "a measured one from the Crystallography Open Database"}, "values": {"sites": {"K1": {"Vzz_1e21_V_per_m2": -2.13, "asymmetry": 0.05, "Vzz_axis": "at 17° to its shortest bond (to O)", "isotope": "39K", "quadrupole_coupling_size_MHz": 3.11, "highest_NQR_line_MHz": 1.55}, "K2": {"Vzz_1e21_V_per_m2": 1.8, "asymmetry": 0.48, "Vzz_axis": "at 39° to its shortest bond (to O)", "isotope": "39K", "quadrupole_coupling_size_MHz": 2.63, "highest_NQR_line_MHz": 1.36}, "K3": {"Vzz_1e21_V_per_m2": -1.16, "asymmetry": 0.1, "Vzz_axis": "at 12° to its shortest bond (to O)", "isotope": "39K", "quadrupole_coupling_size_MHz": 1.69, "highest_NQR_line_MHz": 0.845}, "Eu": {"Vzz_1e21_V_per_m2": null}, "P1": {"Vzz_1e21_V_per_m2": -0.38, "asymmetry": 0.62}, "P2": {"Vzz_1e21_V_per_m2": -1.86, "asymmetry": 0.24}, "O1": {"Vzz_1e21_V_per_m2": 6.99, "asymmetry": 0.43, "isotope": "17O", "quadrupole_coupling_size_MHz": 4.33, "highest_NQR_line_MHz": 1.26}, "O2": {"Vzz_1e21_V_per_m2": 7.1, "asymmetry": 0.37, "isotope": "17O", "quadrupole_coupling_size_MHz": 4.4, "highest_NQR_line_MHz": 1.29}, "O3": {"Vzz_1e21_V_per_m2": 8.79, "asymmetry": 0.03, "isotope": "17O", "quadrupole_coupling_size_MHz": 5.44, "highest_NQR_line_MHz": 1.63}, "O4": {"Vzz_1e21_V_per_m2": 7.6, "asymmetry": 0.04, "isotope": "17O", "quadrupole_coupling_size_MHz": 4.71, "highest_NQR_line_MHz": 1.41}, "O5": {"Vzz_1e21_V_per_m2": 7.75, "asymmetry": 0.37, "isotope": "17O", "quadrupole_coupling_size_MHz": 4.8, "highest_NQR_line_MHz": 1.4}, "O6": {"Vzz_1e21_V_per_m2": 8.53, "asymmetry": 0.09, "isotope": "17O", "quadrupole_coupling_size_MHz": 5.28, "highest_NQR_line_MHz": 1.58}}}, "ground_state": {"method": "r²SCAN", "program": "dft", "energy_above_hull_meV_per_atom": 0, "magnetic_order": "ferromagnetic", "kind_of_order_is_decided_in_this_method": false}, "notes_on_the_results": {"notes": ["In 10²¹ V/m², Vzz comes out as −12.5 (asymmetry 0.19) at Eu. That isn't given as a value, since the f shell isn't half full, and this calculation can't be relied on for which of its orbitals are filled.", "The remaining notes are on the crystal's structure and ground state.", "Learned potentials relaxed some other structures of this formula and put them higher, and DFT didn't calculate them, so one may still be lower.", "Its Eu has a moment of about 6 μB, which marks it as trivalent, or nearly so. The real trivalent ion has no moment in its ground state, since its orbital moment, which is left out here, cancels its spin. r²SCAN also puts its one empty majority-spin 4f level at or just above the Fermi level, which closes any real gap or makes it far too narrow.", "The magnetic order is undecided, since the lowest states are too close to rank with confidence."]}, "run_times": {"this_property": ["r²SCAN single point with electric field gradients (28 atoms, 96 k-points, spin-polarised): 64 s on 16 vCPUs (AMD EPYC)."]}}